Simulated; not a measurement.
{"material": "amorphous Al₃₉Hf₃₇Mg₂₄ oxide", "nominal_atomic_percent": {"Al": 15.2, "Hf": 14.42, "Mg": 9.36, "O": 61.01}, "how_its_cells_were_made": "The learned potential PET-MAD-S 1.6 cooled 6 melts of about 103 atoms (starting temperature 4100 to 4300 K) at 90 to 95 K/ps, with its pressure corrected to DFT's, to 45% of their starting temperature, and then to 300 K in a few ps. VASP, in r²SCAN+rVV10 without spin, then relaxed each glass's atoms and volume at 0 K. Springs kept the hot anions from pairing. So fast a quench leaves more disorder than a real glass has, and the composition may really crystallise or unmix.", "cell": "Number 2 of 6. One cell's values scatter about the glass's.", "atoms_in_the_cell": {"Al": 16, "Hf": 15, "Mg": 9, "O": 63}, "structure": {"method": "A learned potential's quench, last relaxed in r²SCAN+rVV10 by our DFT code.", "cubic_cell_side_angstrom": 10.473, "positions_angstrom": {"Al": [[3.11, 6.73, 2.94], [3.64, 1.95, 8.84], [4.28, 1.61, 3.0], [3.93, 6.65, 5.54], [9.01, 1.73, 9.01], [10.45, 3.9, 5.65], [1.1, 1.38, 9.75], [2.77, 3.25, 1.09], [1.27, 0.17, 2.26], [3.26, 9.63, 3.73], [9.57, 6.52, 5.79], [7.5, 7.67, 8.25], [7.99, 4.9, 8.48], [7.34, 2.52, 6.92], [1.72, 9.1, 10.23], [4.42, 0.12, 0.57]], "Hf": [[5.43, 7.59, 0.09], [3.12, 3.78, 4.75], [6.51, 8.71, 5.46], [3.68, 8.86, 8.03], [2.49, 5.95, 0.27], [7.71, 7.2, 2.92], [0.07, 7.19, 8.75], [1.22, 8.55, 5.39], [4.95, 5.17, 8.04], [6.8, 10.19, 2.66], [0.47, 4.1, 8.87], [9.26, 0.96, 4.58], [6.2, 2.63, 0.12], [7.63, 3.53, 3.48], [4.3, 1.01, 5.88]], "Mg": [[8.41, 5.17, 0.79], [0.06, 5.14, 3.13], [6.31, 0.05, 8.13], [1.31, 1.2, 6.8], [9.35, 9.77, 7.49], [7.11, 5.64, 5.69], [9.28, 1.98, 1.45], [5.35, 5.18, 2.26], [0.29, 7.67, 2.24]], "O": [[8.38, 6.27, 7.27], [8.01, 1.0, 7.74], [10.41, 7.78, 6.82], [5.71, 1.73, 7.03], [7.85, 1.52, 10.43], [7.92, 1.46, 2.86], [4.98, 9.59, 6.54], [2.94, 2.78, 2.77], [3.46, 9.32, 10.19], [3.94, 4.56, 0.95], [9.33, 6.39, 2.1], [8.91, 3.31, 8.06], [0.02, 1.15, 2.91], [0.31, 7.02, 4.46], [8.09, 7.33, 4.95], [4.57, 3.49, 8.99], [4.82, 2.56, 4.43], [10.3, 10.05, 5.67], [3.97, 5.56, 3.92], [9.47, 5.48, 9.55], [10.24, 2.45, 10.21], [6.09, 8.35, 3.5], [2.52, 10.26, 5.22], [7.54, 10.25, 4.69], [4.0, 6.66, 9.27], [9.12, 4.87, 4.92], [1.81, 2.55, 8.48], [3.23, 0.46, 7.83], [9.16, 3.81, 2.25], [1.0, 7.63, 0.3], [7.87, 2.48, 5.23], [3.1, 0.19, 2.24], [5.12, 1.03, 9.6], [1.47, 4.18, 0.38], [7.26, 4.13, 9.94], [1.57, 8.76, 8.54], [8.92, 8.28, 9.15], [6.75, 5.34, 3.75], [5.58, 6.87, 6.19], [0.27, 4.94, 7.0], [5.69, 9.37, 1.05], [0.01, 0.66, 8.47], [6.66, 6.46, 1.26], [4.81, 0.09, 3.98], [2.85, 7.69, 6.57], [5.34, 1.29, 1.65], [10.39, 2.17, 5.76], [3.94, 7.11, 1.45], [3.74, 5.03, 6.41], [1.23, 4.2, 4.43], [1.35, 9.12, 3.14], [6.37, 3.55, 1.91], [2.8, 2.35, 6.05], [7.57, 8.98, 7.11], [1.66, 6.12, 2.26], [8.36, 9.02, 2.29], [6.56, 6.33, 8.97], [5.7, 8.71, 8.86], [3.33, 7.92, 4.2], [0.95, 0.01, 0.51], [6.68, 4.28, 7.18], [2.85, 1.75, 0.08], [1.59, 5.8, 8.95]]}}, "density": {"method": "The volume that VASP's r²SCAN+rVV10 gave after the learned potential's quench.", "known_error": "It was 4% from the measured density (root mean square) in 45 oxide glasses and dense films.", "g_per_cm3": 6.27}, "thermal_conductivity": {"method": "Calculated by the harmonic theory of Allen and Feldman, in r²SCAN+rVV10 without spin, by our plane-wave PAW DFT code. That relaxed the cell's atoms again at its volume, to 0.003 eV/Å, and found its force constants by perturbation theory, at 500 eV and Γ. They were interpolated to 4×4×4 wavevectors, with the long-ranged forces of the Born charges. A mode's diffusivity sums its couplings to the others by the heat flux, and we gave that sum's delta function a Gaussian's standard deviation of 1.3 meV, which is four spacings of the lower half of the modes. The modes have Bose–Einstein statistics, and the structure is frozen at every temperature. Anharmonicity, the long free paths of sound waves, any electrons' heat and a film's interfaces are left out.", "known_error": "It usually reads low, and it failed its check on films. For about 55 bulk oxide glasses at room temperature, it gave a median 0.8 of the measured value, and 0.65 to 1.1 for eight in ten. About a quarter of those were measured as diffusivities, which we multiplied by our own heat capacities. For 19 oxide and nitride films the median was 0.8 too, but that range was 0.5 to 1.6, and it predicted the changes between one laboratory's films no better than assuming none. In–Zn and In–Ga–Zn oxides read 0.45 to 0.75, and no oxide of Hf or Zr could be checked. Other temperatures are nearly unchecked, and the cold values can be much lower still, as Si₃N₄'s was at 100 K.", "at_300_k_w_per_m_k": 0.951, "along_x_y_and_z_at_300_k_w_per_m_k": [0.893, 1.04, 0.921], "by_temperature_w_per_m_k": {"100 K": 0.381, "150 K": 0.582, "200 K": 0.743, "250 K": 0.863, "300 K": 0.951, "400 K": 1.06, "500 K": 1.13, "600 K": 1.16}}, "dielectric_response": {"method": "Perturbation theory in r²SCAN+rVV10 by our DFT code, on a shifted 2×2×2 mesh, with the ions' part from the harmonic modes at Γ. One soft mode can dominate that part in a cell.", "known_error": "These weren't themselves checked against measurements. In 356 oxide cells both constants were a median 2% above those of a method in VASP, whose static constant erred by about 25% against measured oxides. That one was 1.6 to 1.8 times too high for five of nine films with much La or Zr, and only 0.4 to 0.6 of the four highest measured constants, those of Nb₂O₅, SrTa₂O₆, LaLuO₃ and a bismuth borate.", "electronic_dielectric_constant": 3.55, "static_dielectric_constant": 15.2, "mean_born_charges_e": {"Al": 2.86, "Hf": 4.65, "Mg": 2.15, "O": -2.14}}, "run_times": ["r²SCAN+rVV10 relaxation, perturbation theory with a field and Allen–Feldman sums in our DFT code (103 atoms): 624 s on 16 vCPUs (AMD EPYC)."]}